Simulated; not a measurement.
{"formula": "Ni2Cu3Zn4", "space_group": "C2/m", "property": "relaxed structure and formation energy", "method": {"name": "r²SCAN", "program": "dft", "known_error": "On alloys and other crystals with few anions or none in our tests, it missed measured formation enthalpies by 0.05 eV per atom and volumes by 1.5% on average. Its competing phases and elements may have used any of our builds. Put on one zero, their energies agreed within 0.13 meV per atom in nine of ten, but about one magnetic run in fifty ended in another state."}, "notes": ["A learned potential took the relaxation's first steps, and DFT finished it. No distortion of lower symmetry was looked for, except any that an order of spins or orbitals brings, so the crystal may be unstable against one.", "The hull is built from a list of measured and predicted phases of these elements, in the same method. Most of those were relaxed by a learned potential and then loosely by DFT, which in a few left the potential's cell as it was.", "In our tests the cohesive energies of 22 transition metals missed by 0.4 eV per atom on average, and a compound carries its elements' errors in proportion.", "The states at the Fermi level are averaged over about 0.1 eV.", "A label such as Cu1 counts that element's sites, in the structure's order.", "The formation energy is relative to ferromagnetic fcc Ni, fcc Cu and hcp Zn.", "Our list of phases has no other structure of this formula, so none was compared."], "structure": {"cell": {"a": 7.747, "b": 3.734, "c": 7.633, "beta": 103.27}, "sites": [["Ni", "4i", 0.3342, 0, 0.7811], ["Cu", "2a", 0, 0, 0], ["Cu", "4i", 0.3323, 0, 0.4422], ["Zn", "4i", 0.0057, 0, 0.3333], ["Zn", "4i", 0.3339, 0, 0.1125]], "relaxed_in": "r²SCAN", "before_relaxation": {"source": "a calculated one from the Alexandria database", "space_group": "C2/m", "cell": {"a": 7.915, "b": 3.767, "c": 7.764, "beta": 103.78}, "sites": [["Ni", "4i", 0.3341, 0, 0.7811], ["Cu", "2a", 0, 0, 0], ["Cu", "4i", 0.3318, 0, 0.4421], ["Zn", "4i", 0.0058, 0, 0.3334], ["Zn", "4i", 0.3339, 0, 0.1126]]}}, "values": {"formation_energy_eV_per_atom": -0.145, "energy_above_hull_meV_per_atom": 22, "cohesive_energy_eV_per_atom": 3.13, "band_gap_eV": 0.0, "states_at_fermi_level_per_eV_per_atom": 0.29, "unenhanced_sommerfeld_coefficient_mJ_per_K2_per_mol_of_atoms": 0.68, "density_g_per_cm3": 8.8, "volume_Å3_per_atom": 11.94, "magnetic_order": "none", "dimensions_of_bonding": 3, "is_polar": false, "nearest_neighbours_Å": {"Cu–Zn": 2.47, "Ni–Zn": 2.51}, "neighbours": {"Ni": "7 Zn at 2.51 to 2.58 Å and 5 Cu (1 at 2.58, 2 at 2.63 and 2 at 2.65 Å) [cuboctahedron]", "Cu1": "8 Zn at 2.53 Å and 4 Ni at 2.63 Å [cuboctahedron]", "Cu2": "6 Zn at 2.47 to 2.65 Å, 3 Cu (2 at 2.53 and 1 at 2.55 Å) and 3 Ni (1 at 2.58 and 2 at 2.65 Å) [cuboctahedron]", "Zn1": "6 Cu at 2.47 to 2.65 Å, 3 Ni (2 at 2.51 and 1 at 2.58 Å) and 3 Zn (1 at 2.57 and 2 at 2.66 Å) [cuboctahedron]", "Zn2": "4 Ni (1 at 2.51, 2 at 2.52 and 1 at 2.53 Å), 4 Cu (1 at 2.52 and 3 at 2.53 Å) and 4 Zn at 2.66 Å [cuboctahedron]"}, "shortest_distances_of_other_pairs_Å": {"Ni–Ni": 3.72}, "lowest_mixture_of_other_formulas": [{"formula": "NiZn", "space_group": "P4/mmm", "share_of_atoms": 0.444, "formation_energy_eV_per_atom": -0.254, "structure_is_from": "the Materials Project"}, {"formula": "Cu3Zn", "space_group": "Pm-3m", "share_of_atoms": 0.328, "formation_energy_eV_per_atom": -0.076, "structure_is_by_analogy": true}, {"formula": "Cu5Zn8", "space_group": "I-43m", "share_of_atoms": 0.228, "formation_energy_eV_per_atom": -0.126, "structure_is_from": "the Materials Project"}], "energy_above_that_mixture_meV_per_atom": 22}, "notes_on_the_results": {"notes": ["The relaxed crystal is itself among the listed phases, one from Alexandria.", "No lower state came from starting with parallel or opposed spins."]}, "run_times": {"relaxation_and_ground_state": ["The learned potential PET-OMat, first guess at the structure, which DFT may not use (9 atoms): 10 s on 4 vCPUs (AMD EPYC).", "r²SCAN single point, 8 runs (9 atoms): from 10 s (72 k-points, spin-polarised) to 34 s (300 k-points, spin-polarised, light settings) on 4 vCPUs (AMD EPYC), summing to 2.3 min.", "r²SCAN single point, 5 runs: from 13 s (9 atoms, 960 k-points) to 28 s (18 atoms, 150 k-points, spin-polarised, light settings) on 16 vCPUs (AMD EPYC), summing to 98 s.", "r²SCAN relaxation, 2 runs (9 atoms): 14 s (320 k-points, 6 steps) and 14 s (960 k-points, 5 steps) on 16 vCPUs (AMD EPYC).", "r²SCAN single point with band energies (9 atoms, 450 k-points, bands at 546 k-points): 14 s on 16 vCPUs (AMD EPYC).", "Together these used 47 vCPU-minutes."]}}